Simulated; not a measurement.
{"formula": "SrCdMnF6", "space_group": "P4_2nm", "property": "magnetic ground state among collinear orders", "method": {"name": "r²SCAN+U (U = 1.7 eV on Mn)", "program": "dft", "known_error": "On oxides and halides with a U in our tests, it told rightly whether a magnet has a net moment or is an antiferromagnet in 158 of 184, missed measured ordered moments by 0.3 μB on average, and gave an order to 10 of 11 that really have none. Its competing phases and elements may have used any of our builds. Put on one zero, their energies agreed within 0.13 meV per atom in nine of ten, but about one magnetic run in fifty ended in another state."}, "notes": ["The moments are spins alone, and a site's is that within a sphere whose radius is about 0.4 of its atom's shortest bond.", "In our tests on five chlorides and bromides, the gap in r²SCAN with a U was up to 1.5 eV too narrow. We have tested no fluoride, whose gap may be several eV too narrow."], "caution": "Some of these results are doubtful; see the notes after them.", "structure": {"cell": {"a": 5.179, "c": 10.592}, "sites": [["Sr", "2a", 0, 0, 0], ["Cd", "2a", 0, 0, 0.3315], ["Mn", "2a", 0, 0, 0.6668], ["F", "4c", 0.1768, 0.1768, 0.5057], ["F", "4c", 0.1968, 0.1968, 0.8163], ["F", "4c", 0.2104, 0.2104, 0.1764]], "relaxed_in": "r²SCAN+U (U = 1.7 eV on Mn)", "starting_structure": "a calculated one from the Alexandria database"}, "values": {"magnetic_order": "ferromagnetic", "kind_of_order_is_decided_in_this_method": false, "net_moment_μB_per_formula_unit": 5.0, "magnetisation_T": 0.41, "site_moments_μB": {"Mn": 4.28}, "list_of_orders": [{"order": "spins opposed in half of the Mn–Mn pairs at 5.18 Å and half at 6.44 Å", "energy_meV_per_magnetic_atom": -0.2}, {"order": "spins opposed in all of the Mn–Mn pairs at 5.18 Å and half at 6.44 Å", "energy_meV_per_magnetic_atom": -0.2}, {"order": "parallel spins", "energy_meV_per_magnetic_atom": 0}, {"order": "spins opposed in none of the Mn–Mn pairs at 5.18 Å and half at 6.44 Å", "energy_meV_per_magnetic_atom": 0.0}]}, "ground_state": {"method": "r²SCAN+U", "program": "dft", "energy_above_hull_meV_per_atom": 71}, "notes_on_the_results": {"notes": ["By their coarse meshes of k-points, the list's energies can be several meV off.", "The lowest orders that were compared lie within 1 meV per magnetic atom of each other, so in this method the crystal would order only below about 10 K, if at all, unless other pairs of spins couple more strongly.", "The magnetic order is undecided, since the lowest states are too close to rank with confidence. One of them has opposed spins and no net moment, and the values are for another.", "No state is clearly lower than this one, of those found from seven collinear starts. The list's distances and energies, per Mn, are from rougher runs with fewer k-points, on the structure relaxed from parallel spins. With the full k-points, and relaxed only where that promised a gain, the best other state lies 0.2 meV per Mn lower. That is so slight that parallel spins are shown by convention. The gap depends on the order: in r²SCAN+U and on the same k-points, another state, with opposed spins and no net moment, has a gap that is 0.18 eV wider. The list leaves out further states, from +0.1 up."]}}